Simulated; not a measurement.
{"formula": "LiV3O8", "space_group": "P2_1/m", "property": "relaxed structure and ground state", "method": {"name": "vdW-DF-cx", "program": "VASP 6.6.1", "in_general": "The crystal is relaxed with density functional theory in VASP, a plane-wave PAW code, using vdW-DF-cx, a nonlocal van der Waals functional, with spin. DFT starts from a learned potential's guess (PET-MAD or PET-OMat) where that lies near the starting structure, and from the starting structure too where the guess goes far. A few collinear magnetic orders are tried wherever a moment survives, and the relaxation keeps the starting symmetry unless such an order lowers it. All this is at 0 K, for perfectly ordered crystals, without zero-point energy, spin–orbit coupling or a Hubbard U. VASP gives the energies, forces and stresses, and our own optimiser moves the atoms and the cell, with the stress corrected for the finite cutoff."}, "values": {"volume_Å3_per_atom": 11.26, "density_g_per_cm3": 3.54, "formation_energy_eV_per_atom": -2.402, "band_gap_eV": 1.59, "least_direct_gap_eV": 1.9, "magnetic_order": "none"}, "structure": {"cell": {"a": 6.703, "b": 3.555, "c": 11.723, "beta": 104.68}, "sites": [["Li", "2e", 0.1846, 0.25, 0.1816], ["V", "2e", 0.6955, 0.25, 0.0393], ["V", "2e", 0.7309, 0.25, 0.3068], ["V", "2e", 0.8706, 0.25, 0.58], ["O", "2e", 0.0515, 0.25, 0.4298], ["O", "2e", 0.1815, 0.25, 0.6753], ["O", "2e", 0.3932, 0.25, 0.9576], ["O", "2e", 0.5043, 0.25, 0.2184], ["O", "2e", 0.6681, 0.25, 0.4507], ["O", "2e", 0.7653, 0.25, 0.6891], ["O", "2e", 0.8227, 0.25, 0.9389], ["O", "2e", 0.8753, 0.25, 0.1746]], "relaxed_in": "vdW-DF-cx", "starting_structure": "a calculated one from the Materials Project", "before_relaxation": {"space_group": "P2_1/m", "cell": {"a": 6.658, "b": 3.557, "c": 11.718, "beta": 104.44}, "sites": [["Li", "2e", 0.1839, 0.25, 0.1822], ["V", "2e", 0.6966, 0.25, 0.0385], ["V", "2e", 0.7292, 0.25, 0.307], ["V", "2e", 0.8699, 0.25, 0.5809], ["O", "2e", 0.0508, 0.25, 0.4286], ["O", "2e", 0.1827, 0.25, 0.6751], ["O", "2e", 0.3929, 0.25, 0.9582], ["O", "2e", 0.5001, 0.25, 0.2186], ["O", "2e", 0.6666, 0.25, 0.4515], ["O", "2e", 0.764, 0.25, 0.691], ["O", "2e", 0.8253, 0.25, 0.9375], ["O", "2e", 0.8752, 0.25, 0.1745]]}}, "notes_on_the_results": {"notes": ["Relaxed LiV₃O₈: space group P2_1/m, 24 atoms in the primitive cell, 11.26 Å³ per atom, 3.54 g/cm³", "Neighbours: Li has 6 O at 2.05 to 2.30 Å [LiO₆ octahedron, uneven bonds, angles 77 to 103°]. V1 has 5 O at 1.62 to 2.01 Å [distorted VO₅ square pyramid]. V2 has 6 O (1 at 1.61 and 5 at 1.84 to 2.26 Å) [VO₆ octahedron, uneven bonds, angles 73 to 107°]. V3 has 6 O (4 at 1.61 to 1.86, 1 at 2.10 and 1 at 2.38 Å) [VO₆ octahedron, uneven bonds, angles 76 to 107°]. O1 has 4 V (2 at 1.86, 1 at 2.26 and 1 at 2.38 Å, the nearest two 145° apart). O2 has 3 V (2 at 1.87 and 1 at 2.10 Å, the nearest two 144° apart). O3 has 3 V (2 at 1.88 and 1 at 2.01 Å). O4 has 1 V at 1.61 Å and 1 Li at 2.08 Å. O5 has 2 V at 1.76 and 1.84 Å (119° apart). O6 and O7 have 1 V at 1.61 to 1.62 Å and 2 Li at 2.26 to 2.30 Å. O8 has 2 V at 1.73 and 2.02 Å and 1 Li at 2.05 Å. The shortest V–V distance is 3.08 Å, Li–V 3.28 Å and Li–Li 3.55 Å.", "Formation energy: −2.402 eV per atom, from bcc Li (space group Im-3m), bcc V (space group Im-3m) and O₂ molecules.", "Magnetism: no moments survive from a start with parallel spins.", "Band gap (vdW-DF-cx): 1.59 eV, indirect, from a point near k = (0.49, 0.45, −0.48) to the zone-boundary point k = (0.5, 0, 0). The least direct gap is 1.90 eV, at a point near k = (0.3, 0, −0.17). Here k is in the reciprocal axes of the conventional cell."]}, "run_times": {"this_calculation": ["The learned potential PET-OMat, first guess at the structure, which DFT may not use (24 atoms): 15 s on 4 vCPUs (AMD EPYC).", "VASP, vdW-DF-cx single point, 2 runs (24 atoms): 77 s (18 k-points, spin-polarised, light settings) and 3.0 min (72 k-points) on 32 vCPUs.", "The learned potential PET-OMat, finite-difference Hessian to precondition DFT's relaxation (24 atoms): 16 s on 4 vCPUs (AMD EPYC).", "VASP, vdW-DF-cx relaxation (24 atoms, 18 k-points, 5 steps): 6.8 min on 32 vCPUs (Intel Xeon).", "VASP, vdW-DF-cx single point with band energies (24 atoms, 40 k-points, bands at 155 k-points): 16 min on 32 vCPUs (Intel Xeon).", "Together these used 15 vCPU-hours."]}}